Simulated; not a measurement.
{"formula": "Nb3Ni5Sb5", "space_group": "C2", "property": "band gap", "method": {"name": "HSE06, without phonons or spin–orbit coupling, but for the values that name the coupling", "program": "dft", "known_error": "In our tests on eight compounds of Cr, Fe, Co or Ni without moments, HSE06's gap was always wider than the measured one, by 0.5 to 2.3 eV, about as much as it lay above plain r²SCAN's."}, "notes": ["HSE06's band edges were sought on its k-mesh, at points where the ground state's bands lie at or near their edges, and where its own levels pointed to a narrower gap. So a place that symmetry doesn't fix is usually taken from those bands, and is only rough.", "The change that spin–orbit coupling makes to the gap is from HSE06 made self-consistent with it.", "Coordinates of k are in the reciprocal axes of the conventional cell."], "structure": {"cell": {"a": 13.039, "b": 5.946, "c": 9.236, "beta": 134.72}, "sites": [["Nb", "2a", 0, 0, 0], ["Nb", "4c", 0.1007, 0.5076, 0.7979], ["Ni", "2b", 0, 0.2898, 0.5], ["Ni", "4c", 0.0833, 0.7581, 0.2804], ["Ni", "4c", 0.1939, 0.2419, 0.0853], ["Sb", "2a", 0, 0.4993, 0], ["Sb", "4c", 0.0975, 0.008, 0.7755], ["Sb", "4c", 0.2077, 0.5118, 0.5928]], "relaxed_in": "r²SCAN", "starting_structure": "a calculated one from the Open Quantum Materials Database"}, "values": {"band_gap_eV": 0.71, "gap_type": "indirect", "valence_top_at": "zone-boundary point k = (0.5, 0.5, −0.5)", "conduction_bottom_at": "near k = (0.45, 0, 0.16)", "least_direct_gap_eV": 1.03, "least_direct_gap_at": "near k = (0.45, 0, 0.16)", "band_gap_with_spin_orbit_eV": 0.7, "least_direct_gap_with_spin_orbit_eV": 1.0}, "ground_state": {"method": "r²SCAN", "program": "dft", "energy_above_hull_meV_per_atom": 0, "band_gap_eV": 0.54, "band_gap_with_spin_orbit_eV": 0.54, "magnetic_order": "none"}, "run_times": {"this_property": ["HSE06 single point with band energies, 2 runs (13 atoms): 27 s (18 k-points, bands at 2 k-points) and 71 s (75 k-points, bands at 9 k-points) on 16 vCPUs (AMD EPYC).", "HSE06+SOC single point with band energies (13 atoms, 18 k-points, bands at 2 k-points): 2.0 min on 32 vCPUs (AMD EPYC).", "Together these used 92 vCPU-minutes."]}}